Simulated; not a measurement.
{"material": "amorphous Hf₅₆Ti₄₄ oxide", "nominal_atomic_percent": {"Hf": 18.67, "O": 66.67, "Ti": 14.67}, "how_its_cells_were_made": "The learned potential PET-MAD-S 1.6 cooled 6 melts of about 102 atoms (starting temperature 3900 to 4400 K) at 87 to 97 K/ps, with its pressure corrected to DFT's, to 45% of their starting temperature, and then to 300 K in a few ps. VASP, in r²SCAN+rVV10 without spin, then relaxed each glass's atoms and volume at 0 K. Springs kept the hot anions from pairing. So fast a quench leaves more disorder than a real glass has, and the composition may really crystallise or unmix.", "cell": "Number 2 of 5. One cell's values scatter about the glass's.", "atoms_in_the_cell": {"Hf": 19, "O": 68, "Ti": 15}, "structure": {"method": "A learned potential's quench, last relaxed in r²SCAN+rVV10 by our DFT code.", "cubic_cell_side_angstrom": 10.609, "positions_angstrom": {"Hf": [[5.26, 5.75, 8.97], [10.57, 7.67, 2.18], [8.17, 1.58, 4.62], [7.75, 8.9, 3.17], [5.84, 2.23, 9.53], [1.24, 1.47, 4.25], [3.79, 8.39, 3.49], [5.71, 3.18, 6.55], [8.67, 5.54, 10.07], [9.12, 6.52, 6.62], [7.94, 9.45, 7.44], [10.47, 8.28, 9.63], [4.98, 0.84, 3.64], [6.1, 6.55, 5.23], [0.36, 0.27, 7.5], [2.05, 5.39, 9.94], [7.8, 10.48, 10.46], [8.38, 2.7, 1.37], [0.6, 8.54, 5.16]], "O": [[10.43, 2.77, 1.28], [2.09, 3.75, 0.78], [7.1, 0.19, 3.57], [7.9, 2.93, 6.1], [1.76, 3.6, 8.81], [4.55, 7.7, 9.59], [4.08, 6.88, 4.72], [1.76, 8.3, 3.4], [6.96, 1.6, 0.51], [4.05, 10.04, 4.84], [3.56, 3.19, 6.38], [2.84, 9.82, 10.56], [4.89, 1.49, 7.75], [1.67, 7.38, 10.0], [9.62, 6.81, 8.58], [9.39, 9.97, 9.08], [7.25, 5.67, 8.63], [9.49, 7.19, 0.46], [5.85, 1.64, 5.27], [2.2, 1.09, 7.59], [10.0, 4.49, 3.64], [5.19, 4.5, 5.1], [8.84, 3.26, 9.84], [4.54, 7.38, 1.85], [6.26, 9.97, 6.58], [5.09, 6.39, 7.01], [0.26, 9.25, 0.91], [4.7, 3.86, 8.49], [3.85, 9.39, 7.75], [7.71, 3.04, 3.25], [0.99, 10.53, 5.56], [8.72, 6.95, 2.91], [7.87, 5.51, 5.18], [3.38, 2.0, 4.25], [1.69, 0.75, 2.37], [6.45, 6.45, 0.26], [4.11, 4.4, 2.63], [9.77, 9.03, 3.64], [0.72, 2.75, 5.7], [9.81, 8.75, 6.7], [2.14, 7.86, 6.29], [4.45, 9.96, 2.28], [5.51, 10.33, 10.4], [7.39, 0.85, 8.67], [10.49, 6.64, 5.17], [0.06, 4.88, 10.19], [1.72, 3.57, 3.48], [2.24, 5.12, 5.42], [1.05, 6.01, 1.91], [9.1, 0.64, 1.17], [8.4, 4.75, 1.38], [6.94, 3.23, 8.21], [9.99, 4.69, 6.8], [7.46, 7.7, 6.44], [9.92, 1.41, 3.75], [6.38, 5.73, 3.1], [0.88, 1.21, 10.18], [8.88, 0.6, 6.55], [4.49, 1.81, 1.91], [10.26, 2.08, 8.18], [6.15, 8.22, 4.05], [7.25, 9.05, 1.28], [7.17, 8.71, 9.29], [3.91, 5.36, 0.12], [2.95, 5.97, 8.22], [3.84, 1.97, 10.13], [1.23, 9.33, 8.46], [5.7, 3.8, 0.42]], "Ti": [[5.25, 5.74, 1.69], [4.62, 10.53, 6.65], [8.23, 5.2, 3.3], [3.16, 6.44, 6.42], [3.47, 3.86, 4.52], [0.19, 2.96, 9.82], [8.44, 2.22, 7.75], [3.09, 2.55, 8.04], [2.88, 8.7, 9.16], [3.95, 3.39, 1.02], [0.4, 0.53, 1.15], [5.97, 8.23, 10.6], [4.07, 0.31, 0.69], [0.38, 4.48, 5.34], [0.75, 4.24, 2.14]]}}, "density": {"method": "The volume that VASP's r²SCAN+rVV10 gave after the learned potential's quench.", "known_error": "It was 4% from the measured density (root mean square) in 45 oxide glasses and dense films.", "g_per_cm3": 7.23}, "thermal_conductivity": {"method": "Calculated by the harmonic theory of Allen and Feldman, in r²SCAN+rVV10 without spin, by our plane-wave PAW DFT code. That relaxed the cell's atoms again at its volume, to 0.003 eV/Å, and found its force constants by perturbation theory, at 500 eV and Γ. They were interpolated to 4×4×4 wavevectors, with the long-ranged forces of the Born charges. A mode's diffusivity sums its couplings to the others by the heat flux, and we gave that sum's delta function a Gaussian's standard deviation of 1.2 meV, which is four spacings of the lower half of the modes. The modes have Bose–Einstein statistics, and the structure is frozen at every temperature. Anharmonicity, the long free paths of sound waves, any electrons' heat and a film's interfaces are left out.", "known_error": "It usually reads low, and it failed its check on films. For about 55 bulk oxide glasses at room temperature, it gave a median 0.8 of the measured value, and 0.65 to 1.1 for eight in ten. About a quarter of those were measured as diffusivities, which we multiplied by our own heat capacities. For 19 oxide and nitride films the median was 0.8 too, but that range was 0.5 to 1.6, and it predicted the changes between one laboratory's films no better than assuming none. In–Zn and In–Ga–Zn oxides read 0.45 to 0.75, and no oxide of Hf or Zr could be checked. Other temperatures are nearly unchecked, and the cold values can be much lower still, as Si₃N₄'s was at 100 K.", "cautions": ["Some of these results are doubtful; see the notes after them."], "at_300_k_w_per_m_k": 0.948, "along_x_y_and_z_at_300_k_w_per_m_k": [0.927, 0.909, 1.01], "by_temperature_w_per_m_k": {"100 K": 0.441, "150 K": 0.626, "200 K": 0.768, "250 K": 0.873, "300 K": 0.948, "400 K": 1.04, "500 K": 1.1, "600 K": 1.13}, "notes_on_the_results": {"cautions": ["In this cell, some interpolated modes away from Γ are imaginary, and are left out."]}}, "dielectric_response": {"method": "Perturbation theory in r²SCAN+rVV10 by our DFT code, on a shifted 2×2×2 mesh, with the ions' part from the harmonic modes at Γ. One soft mode can dominate that part in a cell.", "known_error": "These weren't themselves checked against measurements. In 356 oxide cells both constants were a median 2% above those of a method in VASP, whose static constant erred by about 25% against measured oxides. That one was 1.6 to 1.8 times too high for five of nine films with much La or Zr, and only 0.4 to 0.6 of the four highest measured constants, those of Nb₂O₅, SrTa₂O₆, LaLuO₃ and a bismuth borate.", "electronic_dielectric_constant": 4.94, "static_dielectric_constant": 26.5, "mean_born_charges_e": {"Hf": 5.22, "O": -2.57, "Ti": 5.05}}, "notes_on_the_results": {"remarks": ["One melt gave no relaxation. The relaxation stalled."]}, "run_times": ["r²SCAN+rVV10 relaxation, perturbation theory with a field and Allen–Feldman sums in our DFT code (102 atoms): 755 s on 16 vCPUs (AMD EPYC)."]}